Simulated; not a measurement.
{"formula": "Pt3Zn2Al", "space_group": "P-3m1", "property": "plasma frequency and Fermi velocity", "method": {"name": "r²SCAN", "program": "The DFT code and BoltzTraP2 26.3.1", "known_error": "In our tests on 28 metals, its plasma frequencies missed the measured ones by 13% in the median and were mostly too high, most of all in the magnets Fe and FeSn, at 1.7 and 2.6 times the measured."}, "notes": ["BoltzTraP2 interpolated the bands from 1676 irreducible k-points. The sums over the Fermi surface are at 300 K, without spin–orbit coupling. The plasma frequency is Drude's, unscreened. All electrons are taken to have one mean free path λ, which isn't calculated. Correlations that make electrons heavier are left out."], "caution": "The crystal's structure or ground state is in some doubt; see the notes after the results.", "values": {"plasma_frequency_eV": 7.42, "rms_fermi_velocity_1e5_m_per_s": 8.76, "resistivity_times_mean_free_path_1e-16_ohm_m2": 8.23, "lowest_plasma_frequency_eV": 7.24, "highest_plasma_frequency_eV": 7.51, "resistivity_times_mean_free_path_along_best_axis_1e-16_ohm_m2": 8.03, "resistivity_times_mean_free_path_along_worst_axis_1e-16_ohm_m2": 8.67}, "structure": {"cell": {"a": 4.313, "c": 5.3}, "sites": [["Pt", "1a", 0, 0, 0], ["Pt", "2d", "1/3", "2/3", 0.3456], ["Zn", "2d", "1/3", "2/3", 0.8435], ["Al", "1b", 0, 0, 0.5]], "relaxed_in": "r²SCAN", "starting_structure": "a calculated one from the Alexandria database"}, "ground_state": {"method": "r²SCAN", "program": "dft", "energy_above_hull_meV_per_atom": 65, "magnetic_order": "none"}, "notes_on_the_results": {"notes": ["The plasma frequency is 7.51 eV in the ab plane and 7.24 along c, with a root mean square of 7.42. On their own k-mesh, these sums have 0.39 states per eV and atom at the Fermi level.", "The resistivity times λ is 8.03 × 10⁻¹⁶ Ω m² in the ab plane and 8.67 along c, with a harmonic mean of 8.23.", "The remaining notes are on the crystal's structure and ground state.", "Another structure of this formula, one from Alexandria in space group Cmmm, lies 61 meV per atom below the crystal."]}, "run_times": {"this_property": ["r²SCAN single point with band energies, 5 runs (6 atoms, 486 k-points): from 17 s (bands at 101 k-points) to 33 s (bands at 320 k-points) on 4 vCPUs (Intel Xeon), summing to 1.9 min.", "r²SCAN single point with band energies, 2 runs (6 atoms, 486 k-points): 8 s (bands at 606 k-points) and 21 s (bands at 1,676 k-points) on 16 vCPUs (Intel Xeon).", "BoltzTraP2, band interpolation and Boltzmann transport, 4 runs (6 atoms, 4 bands): from 13 s (101 irreducible k-points) to 26 s (1,676 irreducible k-points) on 4 vCPUs (AMD EPYC), summing to 66 s.", "Together these used 20 vCPU-minutes."]}}